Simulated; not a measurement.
{"formula": "La4SiO8", "space_group": "Pnma", "property": "point defect", "of": {"defect": "Al on Si's site"}, "method": {"name": "r²SCAN supercell at one k-point, searched from several starting structures in PBEsol, relaxed in VASP, given its energies by single points in our DFT code, corrected for its size, and set against HSE06's band edges", "program": "VASP 6.6.1 for the supercells' structures, with our DFT code for their energies, our DFT code for the band edges and the permittivity, and pydefect 0.10.1 for the correction", "known_error": "Twenty-four acceptors' levels were 0.26 eV from measured ones on average, and mostly too deep; formation energies were 0.5 eV off for Schottky and Frenkel pairs, nearly all in halides, and a like calculation of neutral oxygen vacancies was 0.8 eV off. All those tests but the oxygen vacancies' had VASP's energies for the supercells, and not our DFT code's. The cells weren't relaxed again in our DFT code, which would usually change the energies only slightly."}, "notes": ["Charges from +1 to −1 were calculated, in a supercell of 104 atoms whose images lie 9.6 Å apart. There, at one mean-value k-point, away from Γ, VASP relaxed nine defect structures with PBEsol, and then, with r²SCAN, the best at each charge that the defect held. A relaxation stops, often at its first step in the second functional, once it is predicted to gain under 4 meV more in the first or 8 meV in the second, and that gain is counted. One that runs out of steps may have up to 50 meV left. The size correction (after Kumagai and Oba) uses a static permittivity of 15.2 to 19.7 by axis.", "The remaining notes are on the crystal's structure and ground state.", "The gap in r²SCAN is typically 20 to 30% too narrow, by our tests."], "caution": "Some of these results are doubtful; see the notes after them.", "values": {"host_band_gap_eV": 5.7, "stable_charges": [-1], "further_charges_may_be_stable": true, "transition_levels": [], "formation_energy_with_fermi_level_at_valence_band_top_eV": {"-1": 2.3}, "formation_energy_with_fermi_level_in_mid_gap_eV": -0.55, "growth_for_these_energies": {"favours_the_defect": "most", "chemical_potentials_from_elements_at_0_K_eV": {"Al": -7.23, "Si": -8.23}, "in_equilibrium_with": ["O₂ gas at 1000 K and 1 bar", "solid La₂O₃ from the Materials Project", "solid LaAlO₃ from the Materials Project"]}}, "structure": {"cell": {"a": 18.127, "b": 7.642, "c": 5.795}, "sites": [["La", "4c", 0.0095, 0.25, 0.0124], ["La", "4c", 0.2185, 0.25, 0.0275], ["La", "8d", 0.1053, 0.0085, 0.514], ["Si", "4c", 0.3082, 0.25, 0.4927], ["O", "4c", 0.1166, 0.25, 0.2592], ["O", "4c", 0.1246, 0.25, 0.7688], ["O", "4c", 0.3386, 0.25, 0.7605], ["O", "4c", 0.3764, 0.25, 0.3014], ["O", "8d", 0.0043, 0.5148, 0.26], ["O", "8d", 0.2409, 0.5747, 0.9328]], "relaxed_in": "r²SCAN", "starting_structure": "a guess, made by putting other elements into another crystal's structure, and relaxing or resizing it with learned potentials"}, "ground_state": {"method": "r²SCAN", "program": "our DFT code", "energy_above_hull_meV_per_atom": 0, "magnetic_order": "none"}, "notes_on_the_results": {"notes": ["Aligned by the mean electrostatic potential, HSE06's valence-band top lies 0.66 eV below r²SCAN's, and its conduction-band bottom 0.48 eV above r²SCAN's, whose gap is 4.56 eV with the supercell's settings. Unless it is said below, a deep level stays put while those edges move, so its depth changes by that edge's shift.", "The formation energies and levels are from single points in our DFT code with r²SCAN, at the same k-point, on the structures that VASP relaxed: the perfect cell's and the defect's at charges of +1, 0 and −1, and also as the trapped hole distorts it. The elements' energies are our DFT code's too, as the chemical potentials are. The structures, the spins, the orbitals that decide which states count and the relaxation that follows a capture are VASP's. So are r²SCAN's own gap and band edges above, and the energy by which the perfect crystal traps a carrier, which therefore compares only roughly with the energies here.", "It isn't known whether the defect can turn positive.", "At a charge of −1, it has 4 O at 1.78 Å, where Si had 4 O at 1.65 Å. At a charge of 0 the defect has the localised hole. 75% of its orbital is on one O. The O's bond to Al, of 1.78 Å, lengthens by 0.04 Å, and its 3 bonds to La, of 2.46 to 2.74 Å, lengthen by between 0.11 and 0.38 Å. The O moves 0.27 Å relative to those neighbours.", "At a charge of +1 it or the atoms near it can rearrange, but the best such structure that was found misses being stable by 0.46 eV where it comes nearest: it has 4 O at 1.70 to 1.80 Å, where Si had 4 O at 1.65 Å, and lies 0.4 Å off the site, and two O have formed a bond of 1.55 Å.", "The following capture's numbers are only for information, and aren't settled, since the energy of one of its two charges isn't. At a charge of 0 the defect can capture an electron from the conduction-band bottom, which frees 4.73 eV. The atoms then move, by 4.7 amu^½ Å in mass-weighted distance, and give 1.25 eV to phonons, so the emission peaks at 3.48 eV. Of that relaxation, 0.27 eV is the correction for the cell's size, mostly for the ions' polarisation beyond it. The motion and its forces are only those within the cell. By the forces that set off that motion, the phonons' mean energy is 51 meV, and so the Huang–Rhys factor is 24. That makes the band 0.60 eV wide at half its height in the cold, and 0.69 eV at 300 K. The two states' parabolas cross 2.4 eV up, which is the classical barrier to capture without light. Any error in HSE06's gap passes into these energies.", "Much of the conduction-band bottom lies on La, whose 4f levels r²SCAN misplaces, so the defect's levels are less sure than usual.", "A hole traps itself beside it by 0.97 eV, and in the perfect crystal by 0.85 eV, both by VASP, so the defect hardly binds it, and the energy and levels at a charge of 0 aren't counted.", "These numbers aren't settled, and are only for information. With the Fermi level at the valence-band top, the formation energy came out at 1.80 eV at a charge of +1 and 1.34 eV at 0. A localised carrier's energy is from an orbital of the distorted cell without it, and moves with its band edge from r²SCAN to HSE06. Counted from the valence-band top, the runs put the level (0/−1) at 0.96 eV.", "O₂ is taken as no richer than at 1000 K and 1 bar, and all else is at 0 K. With the Fermi level less than 3.40 eV below the conduction-band bottom its energy is below zero, so it would form until it had pushed the Fermi level back.", "Only the nearest neighbours are listed, so longer bonds may be left out. HSE06 often makes so wide a gap too narrow, by a few tenths of an eV or, in the widest, by over 2 eV, so levels may lie further from one edge or both than is given, and one just inside the true gap may be missed. The edges' error also passes into the formation energies of charged states, and of those with a shallow or localised carrier."]}, "run_times": {"this_property": ["Our DFT code, r²SCAN single point (52 atoms, 12 k-points): 14 s on 4 vCPUs (AMD EPYC).", "Our DFT code, HSE06 single point with band energies (52 atoms, 8 k-points, bands at 2 k-points): 5.4 min on 32 vCPUs (AMD EPYC).", "Our DFT code, r²SCAN single point with band energies (52 atoms, 30 k-points, bands at 4 k-points): 11 s on 16 vCPUs (AMD EPYC).", "Our DFT code, r²SCAN DFPT Γ-point phonons, permittivity and Born charges with their ground state (52 atoms, 12 k-points, further k-points of its own for the field's response): 3.9 min on 16 vCPUs (Intel Xeon).", "pydefect, finite-size charge corrections, 15 runs: 2 to 4 s each on 4 vCPUs, summing to 41 s.", "Our DFT code, r²SCAN single point, 5 runs (104 atoms, 1 k-point): from 1.9 min to 4.1 min (spin-polarised) on 4 vCPUs (Intel Xeon), summing to 13 min.", "Our DFT code, r²SCAN single point with band energies (52 atoms, 30 k-points, bands at 12 k-points): 3.5 min on 4 vCPUs (Intel Xeon).", "Its runs, timed or not, include those on the perfect crystal, and any on an element, but not those behind its hull of competing phases."]}}